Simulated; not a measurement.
{"material": "Hg₀.₃₁₂₅Cd₀.₆₈₇₅S₀.₁₂₅Te₀.₈₇₅/InSb on InSb(110)", "family": "junctions between semiconductors of different families", "design": {"substrate": "InSb", "face": "110", "first": "Hg0.3125Cd0.6875S0.125Te0.875", "second": "InSb"}, "junction": "Hg₀.₃₁₂₅Cd₀.₆₈₇₅S₀.₁₂₅Te₀.₈₇₅/InSb on InSb(110)", "substrate": "InSb", "face": "110", "method": "VASP. Each layer is strained to the substrate's lattice and relaxed in r²SCAN+rVV10. Its band edges are HSE06's, plus the shift that spin–orbit coupling gives the valence edge in r²SCAN. A superlattice of the two, relaxed in r²SCAN, lines them up. An alloy's conduction edge is the centre of its lowest unfolded valley. Its valence edge comes from the centre of its cell's three top levels, split again by the standard three-band formula, with its parents' calculated splitting under this strain and the cell's own strength of spin–orbit coupling.", "check_against_measurements": {"summary": "Against 14 measured junctions between families, the barrier for holes missed by 0.38 eV on average and by up to 0.75. Ten have germanium or its tin alloy as one side, six of them from one laboratory, and all ten steps came out too large in size. Only two join a III–V to a II–VI, and both came out about 0.2 eV too small. The other two, with silicon and copper chloride, came out 0.6 eV too small, and silicon-rich layers were left out of these rules after that was seen. Ten were measured on (001), where the offset depends on the interface's make-up, and all were calculated on (110). Barriers for electrons missed by 0.34 on average, their changes were no better than predicting none, and the gaps weren't scored.", "properties": {"barrier for holes": {"bar": "missed, with values 0.38 eV off on average against a bar of 0.34, though its error in a change is 0.17 where predicting no change has 0.49", "least_change_taken_as_resolved": "0.65 eV"}}, "failed": {"barrier for electrons": "an error in a change of 0.34 eV, against a bar of 0.17 and 0.33 for predicting no change"}}, "limits": "The atoms are at rest and the interfaces abrupt. Each layer is taken as coherent and uniform, whether or not it could be grown so. This method's gaps are mostly too small, by up to about 0.3 eV in cubic III–V compounds, 0.5 in cubic II–VI ones and 0.9 in ZnO, so it can close a narrow gap that is really open. Real interfaces between families mix and dope each other, which is left out. Against the centre of the top levels in cells of 256 atoms, in r²SCAN without spin–orbit coupling, an alloy's valence edge was mostly within 0.04 eV, but up to 0.12 too low in alloys of very unlike anions, whose highest, partly localised level lay up to 0.18 above it. The small cell also mixes the valleys, so the conduction edge can lie 0.3 eV above the cell's lowest level, and is then uncertain by about 0.1.", "definition": "A barrier is the step in energy that a carrier meets in passing from the first layer into the second, as the mean of the superlattice's two interfaces. For electrons it is the second layer's conduction edge less the first's, and for holes the first layer's valence edge less the second's.", "barriers_eV": {"HSE06": {"electrons": 0.083, "holes": -0.521}, "HSE06 with spin–orbit coupling": {"electrons": 0.083, "holes": -0.548}}, "alignment_as_calculated": "of type III (a broken gap), with electrons in the first layer and holes in the second, whose edges overlap by 0.01 eV (within the method's error of touching), though its smaller barrier is near enough to zero for the method's error to change the type", "first_layer": {"material": "Hg0.3125Cd0.6875S0.125Te0.875", "cell": "one special quasirandom structure of 32 atoms", "unstrained_a_by_Vegards_law_A": 6.449, "mean_strain_in_plane_percent": 1.21, "strain_along_growth_axis_percent": -1.18, "mean_tensile_stress_in_plane_GPa": 0.8, "mean_bond_lengths_A": {"Cd–S": 2.583, "Cd–Te": 2.835, "Hg–S": 2.669, "Hg–Te": 2.833}, "band_gap_eV": {"HSE06": 0.746, "HSE06 with spin–orbit coupling": 0.542}, "HSE06_valleys_above_conduction_edge_eV": {"Γ": [0.0], "L": [1.29, 1.29, 1.47, 1.45], "X": [2.27, 2.29, 2.24], "Δ": [2.31, 2.31, 2.29]}, "splitting_of_top_two_valence_bands_from_its_parents_under_this_strain_eV": 0.075, "small_cells_own_highest_level_above_the_valence_edge_eV": 0.016, "structure_before_relaxing": {"cell_A": [[9.231, 0.0, 0.0], [0.0, 13.054, 0.0], [0.0, 0.0, 9.055]], "symbols": ["Hg", "Te", "Hg", "Te", "Cd", "Te", "Hg", "Te", "Cd", "S", "Cd", "Te", "Hg", "Te", "Cd", "Te", "Cd", "Te", "Hg", "Te", "Cd", "Te", "Cd", "S", "Cd", "Te", "Cd", "Te", "Cd", "Te", "Cd", "Te"], "positions_A": [[0.0, 0.0, 1.132], [0.0, 1.632, 3.396], [2.308, 3.264, 3.396], [2.308, 4.895, 1.132], [0.0, 0.0, 5.659], [0.0, 1.632, 7.923], [2.308, 3.264, 7.923], [2.308, 4.895, 5.659], [0.0, 6.527, 1.132], [0.0, 8.159, 3.396], [2.308, 9.79, 3.396], [2.308, 11.422, 1.132], [0.0, 6.527, 5.659], [0.0, 8.159, 7.923], [2.308, 9.79, 7.923], [2.308, 11.422, 5.659], [4.615, 0.0, 1.132], [4.615, 1.632, 3.396], [6.923, 3.264, 3.396], [6.923, 4.895, 1.132], [4.615, 0.0, 5.659], [4.615, 1.632, 7.923], [6.923, 3.264, 7.923], [6.923, 4.895, 5.659], [4.615, 6.527, 1.132], [4.615, 8.159, 3.396], [6.923, 9.79, 3.396], [6.923, 11.422, 1.132], [4.615, 6.527, 5.659], [4.615, 8.159, 7.923], [6.923, 9.79, 7.923], [6.923, 11.422, 5.659]]}, "structure_after_relaxing": {"cell_A": [[9.231, 0.0, 0.0], [0.0, 13.054, 0.0], [0.0, 0.0, 9.012]], "symbols": ["Hg", "Te", "Hg", "Te", "Cd", "Te", "Hg", "Te", "Cd", "S", "Cd", "Te", "Hg", "Te", "Cd", "Te", "Cd", "Te", "Hg", "Te", "Cd", "Te", "Cd", "S", "Cd", "Te", "Cd", "Te", "Cd", "Te", "Cd", "Te"], "positions_A": [[-0.028, 0.01, 1.112], [-0.03, 1.674, 3.409], [2.304, 3.24, 3.365], [2.265, 4.969, 1.137], [0.001, -0.028, 5.656], [-0.05, 1.712, 7.862], [2.297, 3.278, 7.865], [2.317, 4.971, 5.596], [-0.014, 6.654, 1.313], [-0.025, 8.12, 3.431], [2.116, 9.587, 3.395], [2.282, 11.385, 1.163], [-0.085, 6.492, 5.582], [-0.034, 8.142, 7.893], [2.305, 9.74, 7.869], [2.287, 11.387, 5.589], [4.617, -0.017, 1.137], [4.649, 1.683, 3.399], [6.934, 3.374, 3.481], [6.954, 4.96, 1.127], [4.608, -0.043, 5.628], [4.662, 1.697, 7.869], [6.935, 3.459, 7.701], [6.964, 4.96, 5.595], [4.614, 6.521, 1.148], [4.626, 8.17, 3.415], [7.096, 9.608, 3.386], [6.926, 11.383, 1.172], [4.816, 6.381, 5.594], [4.625, 8.114, 7.84], [6.897, 9.779, 7.882], [6.937, 11.393, 5.588]]}}, "second_layer": {"material": "InSb", "cell": "four atoms", "unstrained_a_by_Vegards_law_A": 6.527, "mean_strain_in_plane_percent": 0.0, "strain_along_growth_axis_percent": 0.0, "mean_tensile_stress_in_plane_GPa": 0.0, "mean_bond_lengths_A": {"In–Sb": 2.826}, "band_gap_eV": {"HSE06": 0.308, "HSE06 with spin–orbit coupling": 0.077}, "HSE06_valleys_above_conduction_edge_eV": {"Γ": [-0.0], "L": [0.74, 0.74, 0.74, 0.74], "Δ": [1.42, 1.42, 1.42], "X": [1.55, 1.55, 1.55]}, "r2SCAN_splitting_of_top_two_valence_bands_eV": 0.0, "structure_before_relaxing": {"cell_A": [[4.615, 0.0, 0.0], [0.0, 6.527, 0.0], [0.0, 0.0, 4.615]], "symbols": ["In", "Sb", "In", "Sb"], "positions_A": [[0.0, 0.0, 1.154], [0.0, 1.632, 3.461], [2.308, 3.264, 3.461], [2.308, 4.895, 1.154]]}, "structure_after_relaxing": {"cell_A": [[4.615, 0.0, 0.0], [0.0, 6.527, 0.0], [0.0, 0.0, 4.615]], "symbols": ["In", "Sb", "In", "Sb"], "positions_A": [[0.0, 0.0, 1.154], [0.0, 1.632, 3.461], [2.308, 3.264, 3.461], [2.308, 4.895, 1.154]]}}, "superlattice_before_relaxing": {"cell_A": [[9.231, 0.0, 0.0], [0.0, 13.054, 0.0], [0.0, 0.0, 36.486]], "symbols": ["Hg", "Te", "Hg", "Te", "Cd", "Te", "Hg", "Te", "Cd", "S", "Cd", "Te", "Hg", "Te", "Cd", "Te", "Cd", "Te", "Hg", "Te", "Cd", "Te", "Cd", "S", "Cd", "Te", "Cd", "Te", "Cd", "Te", "Cd", "Te", "Hg", "Te", "Hg", "Te", "Cd", "Te", "Hg", "Te", "Cd", "S", "Cd", "Te", "Hg", "Te", "Cd", "Te", "Cd", "Te", "Hg", "Te", "Cd", "Te", "Cd", "S", "Cd", "Te", "Cd", "Te", "Cd", "Te", "Cd", "Te", "In", "Sb", "In", "Sb", "In", "Sb", "In", "Sb", "In", "Sb", "In", "Sb", "In", "Sb", "In", "Sb", "In", "Sb", "In", "Sb", "In", "Sb", "In", "Sb", "In", "Sb", "In", "Sb", "In", "Sb", "In", "Sb", "In", "Sb", "In", "Sb", "In", "Sb", "In", "Sb", "In", "Sb", "In", "Sb", "In", "Sb", "In", "Sb", "In", "Sb", "In", "Sb", "In", "Sb", "In", "Sb", "In", "Sb", "In", "Sb", "In", "Sb", "In", "Sb"], "positions_A": [[9.203, 0.01, 1.112], [9.201, 1.674, 3.409], [2.304, 3.24, 3.365], [2.265, 4.969, 1.137], [0.001, 13.026, 5.656], [9.18, 1.712, 7.862], [2.297, 3.278, 7.865], [2.317, 4.971, 5.596], [9.217, 6.654, 1.313], [9.206, 8.12, 3.431], [2.116, 9.587, 3.395], [2.282, 11.385, 1.163], [9.145, 6.492, 5.582], [9.196, 8.142, 7.893], [2.305, 9.74, 7.869], [2.287, 11.387, 5.589], [4.617, 13.037, 1.137], [4.649, 1.683, 3.399], [6.934, 3.374, 3.481], [6.954, 4.96, 1.127], [4.608, 13.011, 5.628], [4.662, 1.697, 7.869], [6.935, 3.459, 7.701], [6.964, 4.96, 5.595], [4.614, 6.521, 1.148], [4.626, 8.17, 3.415], [7.096, 9.608, 3.386], [6.926, 11.383, 1.172], [4.816, 6.381, 5.594], [4.625, 8.114, 7.84], [6.897, 9.779, 7.882], [6.937, 11.393, 5.588], [9.203, 0.01, 10.124], [9.201, 1.674, 12.421], [2.304, 3.24, 12.377], [2.265, 4.969, 10.15], [0.001, 13.026, 14.669], [9.18, 1.712, 16.874], [2.297, 3.278, 16.877], [2.317, 4.971, 14.608], [9.217, 6.654, 10.326], [9.206, 8.12, 12.443], [2.116, 9.587, 12.408], [2.282, 11.385, 10.176], [9.145, 6.492, 14.594], [9.196, 8.142, 16.905], [2.305, 9.74, 16.881], [2.287, 11.387, 14.602], [4.617, 13.037, 10.149], [4.649, 1.683, 12.412], [6.934, 3.374, 12.494], [6.954, 4.96, 10.14], [4.608, 13.011, 14.64], [4.662, 1.697, 16.882], [6.935, 3.459, 16.714], [6.964, 4.96, 14.608], [4.614, 6.521, 10.16], [4.626, 8.17, 12.427], [7.096, 9.608, 12.398], [6.926, 11.383, 10.185], [4.816, 6.381, 14.607], [4.625, 8.114, 16.852], [6.897, 9.779, 16.894], [6.937, 11.393, 14.6], [0.0, 0.0, 19.179], [0.0, 1.632, 21.486], [2.308, 3.264, 21.486], [2.308, 4.895, 19.179], [0.0, 0.0, 23.794], [0.0, 1.632, 26.102], [2.308, 3.264, 26.102], [2.308, 4.895, 23.794], [0.0, 0.0, 28.409], [0.0, 1.632, 30.717], [2.308, 3.264, 30.717], [2.308, 4.895, 28.409], [0.0, 0.0, 33.025], [0.0, 1.632, 35.332], [2.308, 3.264, 35.332], [2.308, 4.895, 33.025], [0.0, 6.527, 19.179], [0.0, 8.159, 21.486], [2.308, 9.79, 21.486], [2.308, 11.422, 19.179], [0.0, 6.527, 23.794], [0.0, 8.159, 26.102], [2.308, 9.79, 26.102], [2.308, 11.422, 23.794], [0.0, 6.527, 28.409], [0.0, 8.159, 30.717], [2.308, 9.79, 30.717], [2.308, 11.422, 28.409], [0.0, 6.527, 33.025], [0.0, 8.159, 35.332], [2.308, 9.79, 35.332], [2.308, 11.422, 33.025], [4.615, 0.0, 19.179], [4.615, 1.632, 21.486], [6.923, 3.264, 21.486], [6.923, 4.895, 19.179], [4.615, 0.0, 23.794], [4.615, 1.632, 26.102], [6.923, 3.264, 26.102], [6.923, 4.895, 23.794], [4.615, 0.0, 28.409], [4.615, 1.632, 30.717], [6.923, 3.264, 30.717], [6.923, 4.895, 28.409], [4.615, 0.0, 33.025], [4.615, 1.632, 35.332], [6.923, 3.264, 35.332], [6.923, 4.895, 33.025], [4.615, 6.527, 19.179], [4.615, 8.159, 21.486], [6.923, 9.79, 21.486], [6.923, 11.422, 19.179], [4.615, 6.527, 23.794], [4.615, 8.159, 26.102], [6.923, 9.79, 26.102], [6.923, 11.422, 23.794], [4.615, 6.527, 28.409], [4.615, 8.159, 30.717], [6.923, 9.79, 30.717], [6.923, 11.422, 28.409], [4.615, 6.527, 33.025], [4.615, 8.159, 35.332], [6.923, 9.79, 35.332], [6.923, 11.422, 33.025]]}, "superlattice_after_relaxing": {"cell_A": [[9.231, 0.0, 0.0], [0.0, 13.054, 0.0], [0.0, 0.0, 36.486]], "symbols": ["Hg", "Te", "Hg", "Te", "Cd", "Te", "Hg", "Te", "Cd", "S", "Cd", "Te", "Hg", "Te", "Cd", "Te", "Cd", "Te", "Hg", "Te", "Cd", "Te", "Cd", "S", "Cd", "Te", "Cd", "Te", "Cd", "Te", "Cd", "Te", "Hg", "Te", "Hg", "Te", "Cd", "Te", "Hg", "Te", "Cd", "S", "Cd", "Te", "Hg", "Te", "Cd", "Te", "Cd", "Te", "Hg", "Te", "Cd", "Te", "Cd", "S", "Cd", "Te", "Cd", "Te", "Cd", "Te", "Cd", "Te", "In", "Sb", "In", "Sb", "In", "Sb", "In", "Sb", "In", "Sb", "In", "Sb", "In", "Sb", "In", "Sb", "In", "Sb", "In", "Sb", "In", "Sb", "In", "Sb", "In", "Sb", "In", "Sb", "In", "Sb", "In", "Sb", "In", "Sb", "In", "Sb", "In", "Sb", "In", "Sb", "In", "Sb", "In", "Sb", "In", "Sb", "In", "Sb", "In", "Sb", "In", "Sb", "In", "Sb", "In", "Sb", "In", "Sb", "In", "Sb", "In", "Sb", "In", "Sb"], "positions_A": [[9.221, 0.034, 0.929], [9.193, 1.547, 3.38], [2.294, 3.105, 3.356], [2.271, 4.899, 1.127], [0.003, 12.925, 5.648], [9.185, 1.597, 7.864], [2.3, 3.175, 7.851], [2.316, 4.857, 5.571], [9.228, 6.665, 1.23], [9.206, 7.996, 3.441], [2.125, 9.445, 3.395], [2.266, 11.305, 1.195], [9.144, 6.382, 5.596], [9.201, 8.046, 7.888], [2.309, 9.646, 7.855], [2.289, 11.279, 5.565], [4.618, 12.945, 1.107], [4.656, 1.572, 3.4], [6.945, 3.254, 3.527], [6.956, 4.906, 1.189], [4.611, 12.904, 5.632], [4.662, 1.583, 7.875], [6.934, 3.34, 7.716], [6.962, 4.852, 5.619], [4.614, 6.511, 1.035], [4.636, 8.037, 3.404], [7.1, 9.49, 3.356], [6.961, 11.307, 1.148], [4.812, 6.276, 5.608], [4.626, 8.011, 7.849], [6.899, 9.683, 7.86], [6.94, 11.285, 5.554], [9.207, -0.09, 10.139], [9.204, 1.561, 12.447], [2.303, 3.142, 12.383], [2.271, 4.857, 10.146], [0.005, 12.911, 14.697], [9.205, 1.649, 16.887], [2.309, 3.331, 17.075], [2.31, 4.841, 14.638], [9.224, 6.548, 10.31], [9.209, 8.016, 12.424], [2.12, 9.482, 12.389], [2.286, 11.282, 10.167], [9.151, 6.368, 14.551], [9.195, 8.077, 16.853], [2.311, 9.711, 16.97], [2.281, 11.253, 14.603], [4.621, 12.937, 10.163], [4.646, 1.57, 12.433], [6.934, 3.26, 12.474], [6.956, 4.858, 10.138], [4.609, 12.862, 14.636], [4.64, 1.628, 16.835], [6.924, 3.406, 16.728], [6.961, 4.854, 14.582], [4.615, 6.421, 10.177], [4.628, 8.061, 12.455], [7.098, 9.506, 12.387], [6.928, 11.278, 10.174], [4.8, 6.257, 14.623], [4.63, 8.039, 16.88], [6.895, 9.761, 17.003], [6.948, 11.262, 14.614], [-0.01, 0.037, 19.249], [-0.004, 1.736, 21.497], [2.301, 3.365, 21.534], [2.311, 4.99, 19.247], [-0.004, 0.104, 23.799], [-0.004, 1.744, 26.094], [2.305, 3.369, 26.12], [2.304, 5.008, 23.824], [-0.003, 0.102, 28.388], [-0.003, 1.743, 30.681], [2.306, 3.367, 30.71], [2.304, 5.008, 28.415], [-0.004, 0.107, 32.975], [0.004, 1.724, 35.275], [2.334, 3.305, 35.25], [2.315, 5.007, 33.006], [-0.038, 6.542, 19.272], [-0.001, 8.292, 21.488], [2.303, 9.944, 21.471], [2.309, 11.489, 19.122], [-0.005, 6.639, 23.788], [-0.004, 8.259, 26.107], [2.304, 9.889, 26.107], [2.304, 11.528, 23.808], [-0.004, 6.638, 28.423], [-0.003, 8.254, 30.744], [2.304, 9.893, 30.723], [2.303, 11.524, 28.411], [-0.002, 6.628, 33.069], [0.004, 8.218, 35.391], [2.303, 9.826, 35.236], [2.317, 11.554, 33.012], [4.619, 0.056, 19.233], [4.611, 1.742, 21.493], [6.922, 3.37, 21.449], [6.914, 4.918, 19.095], [4.613, 0.104, 23.797], [4.614, 1.741, 26.102], [6.92, 3.377, 26.091], [6.921, 4.998, 23.77], [4.614, 0.1, 28.403], [4.615, 1.741, 30.702], [6.921, 3.374, 30.721], [6.922, 5.002, 28.407], [4.615, 0.153, 33.034], [4.61, 1.655, 35.413], [6.898, 3.296, 35.297], [6.913, 5.002, 33.038], [4.65, 6.557, 19.309], [4.609, 8.3, 21.513], [6.921, 9.927, 21.507], [6.915, 11.487, 19.174], [4.615, 6.633, 23.793], [4.614, 8.262, 26.098], [6.921, 9.89, 26.117], [6.921, 11.53, 23.825], [4.615, 6.63, 28.397], [4.614, 8.265, 30.692], [6.923, 9.893, 30.719], [6.923, 11.525, 28.414], [4.614, 6.653, 33.005], [4.61, 8.22, 35.327], [6.927, 9.806, 35.211], [6.91, 11.551, 33.004]]}, "run_times": ["r²SCAN+rVV10 relaxation of a strained layer in VASP, 2 runs (4 to 32 atoms): 134 to 2,701 s each on 16 vCPUs (AMD EPYC).", "r²SCAN and HSE06 levels of a strained layer in VASP, 2 runs (4 to 32 atoms): 279 to 3,550 s each on 16 vCPUs (AMD EPYC).", "r²SCAN levels of a strained layer, without and with spin–orbit coupling, in VASP, 2 runs (4 to 32 atoms): 91 to 1,090 s each on 16 vCPUs (AMD EPYC).", "r²SCAN relaxation of the superlattice in VASP (128 atoms): 5,191 s on 60 vCPUs (AMD EPYC)."]}